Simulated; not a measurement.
{"formula": "LaPd2Sn2", "space_group": "P4/nmm", "property": "electric field gradients and quadrupole couplings", "method": {"name": "r²SCAN", "program": "our DFT code", "known_error": "In our tests on 74 crystals, 83 quadrupole couplings of various elements lay typically 10% from the measured ones, and within 25% four times in five, though small ones can be far off."}, "notes": ["The gradients are for atoms at rest. Vzz is the tensor's principal value of largest size. A coupling is the size of eQVzz/h, for the isotope's tabulated quadrupole moment Q (Stone, IAEA, INDC(NDS)-0833, 2021). A site's number counts its element's sites in the structure's order.", "Spin–orbit coupling is left out, which can move the gradients at and beside Sn. In our tests it moved some heavy elements' by next to nothing, and Bi's in Bi₂Se₃ by over half."], "caution": "Some of these results are doubtful; see the notes after them.", "structure": {"origin_choice": 2, "cell": {"a": 4.626, "c": 10.638}, "sites": [["La", "2c", 0.25, 0.25, 0.244], ["Pd", "2a", 0.75, 0.25, 0], ["Pd", "2c", 0.25, 0.25, 0.6289], ["Sn", "2b", 0.75, 0.25, 0.5], ["Sn", "2c", 0.25, 0.25, 0.875]], "relaxed_in": "r²SCAN", "starting_structure": "a calculated one from the Open Quantum Materials Database"}, "values": {"sites": {"La": {"Vzz_1e21_V_per_m2": 2.94, "asymmetry": 0.0, "Vzz_axis": "along c", "isotope": "139La", "quadrupole_coupling_size_MHz": 14.6, "highest_NQR_line_MHz": 3.14}, "Pd1": {"Vzz_1e21_V_per_m2": 1.15, "asymmetry": 0.0, "isotope": "105Pd", "quadrupole_coupling_size_MHz": 18.4, "highest_NQR_line_MHz": 5.51}, "Pd2": {"Vzz_1e21_V_per_m2": null}, "Sn1": {"Vzz_1e21_V_per_m2": -13.6, "asymmetry": 0.0}, "Sn2": {"Vzz_1e21_V_per_m2": 1.41, "asymmetry": 0.0}}}, "ground_state": {"method": "r²SCAN", "program": "our DFT code", "energy_above_hull_meV_per_atom": 0, "magnetic_order": "none"}, "notes_on_the_results": {"notes": ["In 10²¹ V/m², Vzz comes out as −0.05 (asymmetry 0.00) at Pd2. That isn't given as a value, since it changes much with the k-points.", "The gradient at Pd1 is what is left of large parts that cancel. In our repeats of gradients over 0.3 × 10²¹ V/m² that passed our other checks, our DFT code's and VASP's sizes differed by over a quarter at 3 of 36 sites of Pd and 12 of 55 of Pt.", "At Pd1, Sn1 and Sn2, a coarser mesh of k-points may change the gradient by up to a quarter, or by 0.04 × 10²¹ V/m² where it is small.", "The remaining notes are on the crystal's structure and ground state.", "Learned potentials relaxed some other structures of this formula and put them higher, and DFT didn't calculate them, so one may still be lower."]}, "run_times": {"this_property": ["Our DFT code, r²SCAN single point with electric field gradients (10 atoms, 1,690 k-points): 19 s on 16 vCPUs (AMD EPYC).", "Our DFT code, r²SCAN single point with electric field gradients (10 atoms, 784 k-points): 30 s on 4 vCPUs (AMD EPYC).", "Together these used 7.1 vCPU-minutes."]}}